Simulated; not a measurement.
{"material": "ZrIr₂ on O-terminated diamond(111)", "family": "contacts to diamond", "design": {"semiconductor": "diamond", "face": "(111)", "contact": "ZrIr2", "termination": "O"}, "name": "ZrIr₂ on O-terminated diamond(111)", "semiconductor": "diamond", "semiconductor_face": "(111)", "contact": "ZrIr2", "contact_structure": "relaxed from COD 1522490", "contact_space_group": "Fd-3m", "spin": "none, so any magnetic order is left out", "terminating_element": "O", "segregated_element": null, "method": "Periodic cells of alternating semiconductor and contact, each with two interfaces and its own orientation of the contact, which takes the strain. The learned potential PET-MAD chose each cell's endings and arrangement. Our DFT code then relaxed all but the semiconductor's middle in r²SCAN (PAW, 480 eV). A barrier joins r²SCAN's Fermi level to the bulk's HSE06 band edges through the electrostatic potential in that middle, with spin–orbit coupling in the valence edge. It and the interface energy are means of the cell's two interfaces. The interface energy is against the bulk semiconductor and the strained contact, whose strain energy is the learned potential's, at the chemical potentials given, which are in the middle of any range that is left free, and against the pure element for any added atoms. That with no reservoir has each cell at the potentials that favour it least, of those that the two crystals allow. A relaxation has settled once its forces are under 0.12 eV/Å and the next step promises under 0.03 eV, or once they are under 0.35 eV/Å and two steps have gained under 0.03 eV.", "check_against_measurements": {"summary": "This method failed its comparison with measurements on such contacts. Against published hole barriers of 38 contacts on bare or terminated diamond, it was 0.62 eV off (root mean square), and 0.31 eV too high on average. The difference between two contacts or terminations was 0.66 eV off, which ties with the 0.67 eV of predicting none. Compounds and interface energies are unchecked. That comparison came before terminated faces were made to keep their order, and a rerun of most of those cases was no better. The calculated gap is 5.30 eV, against a measured 5.47 (as quoted by Baumann and Nemanich, Journal of Applied Physics 83, 2072, 1998). So these values are this method's, and aren't known to be a real contact's.", "properties": {}}, "notes": ["the interface energy includes the added atoms' binding, against their own gas or crystal, so it can be negative", "every interface is clean and at 0 K; the search lets the outer 3 to 4 Å of each crystal mix, which for a reactive metal can take up most or all of the contact, as that may be only 11 Å thick", "the search is short and can miss the lowest arrangement, and the barriers have no image lowering or band bending", "the k-mesh is shifted to leave out the zone's centre, so states at a band's very edge aren't sampled; a negative barrier means that the Fermi level lies in the band, and its size is rough", "VASP supplied the band edges' small steps from the k-mesh to the true extrema, and the spin–orbit shift", "each face has one terminating atom for each of its outer atoms, and the search favoured arrangements that keep that layer on it under the contact"], "caution": "Some of these results are doubtful; see the notes after them.", "electron_barrier_eV": 4.03, "hole_barrier_eV": 1.27, "hse06_band_gap_eV": 5.3, "interface_energy_J_per_m2": -2.95, "interface_energy_with_no_reservoir_J_per_m2": -2.51, "values_are": "means over the cells", "cells_without_a_result": 0, "barrier_standard_error_eV": 0.26, "barrier_standard_error_is": "from the 0.52 eV by which such a contact's cells usually scatter", "chemical_potentials_against_the_elements_eV": {"C": 0.0, "Zr": -1.12, "Ir": -0.56}, "cells": [{"contact_face": "(111)", "contact_strains_percent": [-3.6, -3.6], "area_angstrom2": 22.0, "formula": "C80Ir13O8Zr8", "electron_barrier_eV": 4.05, "hole_barrier_eV": 1.24, "interface_energy_J_per_m2": -2.97, "k_mesh": [6, 6, 1], "largest_force_eV_per_angstrom": 0.244, "relaxation_settled": true, "thickest_mixed_layer_angstrom": 0.0, "contact_atoms": 21, "contact_atoms_over_3.6_angstrom_from_the_semiconductors": 15, "structure_from_the_learned_potential": {"lattice_angstrom": [[5.035, 0.0, 0.0], [-2.518, 4.361, 0.0], [-3.724, 2.151, 38.856]], "species": ["Ir", "Ir", "Ir", "Ir", "Zr", "Zr", "O", "O", "O", "O", "C", "C", "C", "C", "C", "C", "C", "C", "C", "C", "C", "C", "C", "C", "C", "C", "C", "C", "C", "C", "C", "C", "C", "C", "C", "C", "C", "C", "C", "C", "C", "C", "C", "C", "C", "C", "C", "C", "C", "C", "C", "C", "C", "C", "C", "C", "C", "C", "C", "C", "C", "C", "C", "C", "C", "C", "C", "C", "C", "C", "C", "C", "C", "C", "C", "C", "C", "C", "C", "C", "C", "C", "C", "C", "C", "C", "C", "C", "C", "C", "O", "O", "O", "O", "Zr", "Zr", "Ir", "Ir", "Ir", "Ir", "Zr", "Ir", "Zr", "Ir", "Ir", "Ir", "Zr", "Ir", "Zr"], "cartesian_positions_angstrom": [[-1.257, 2.391, -15.194], [2.855, 0.01, -15.032], [1.242, 1.988, -14.85], [-0.092, 2.943, -12.91], [0.001, -0.0, -12.878], [2.546, 1.439, -12.498], [1.167, 0.761, -11.184], [2.441, 2.967, -11.177], [3.76, 0.726, -11.105], [-0.228, 3.032, -10.94], [0.673, 1.066, -9.952], [1.928, 3.24, -9.949], [4.316, 0.411, -9.909], [0.503, 2.612, -9.909], [1.236, 0.748, -8.524], [2.49, 2.92, -8.526], [3.813, 0.712, -8.459], [0.038, 2.89, -8.447], [2.52, 1.454, -8.059], [-1.262, 3.638, -8.064], [0.004, 1.457, -7.88], [1.263, 3.635, -7.884], [2.508, 1.45, -6.45], [-1.268, 3.631, -6.455], [0.0, 1.448, -6.384], [1.26, 3.628, -6.389], [-1.272, 2.179, -5.92], [2.507, -0.004, -5.923], [1.262, 2.175, -5.89], [0.003, -0.008, -5.893], [3.773, 2.181, -4.371], [2.512, -0.001, -4.374], [1.265, 2.179, -4.36], [-2.508, 4.358, -4.364], [1.262, 0.728, -3.849], [0.001, 2.905, -3.858], [3.777, 0.722, -3.86], [2.519, 2.908, -3.848], [1.259, 0.727, -2.313], [0.0, 2.907, -2.313], [3.777, 0.727, -2.313], [2.518, 2.907, -2.313], [2.518, 1.454, -1.799], [1.259, 3.634, -1.799], [0.0, 1.454, -1.799], [-1.259, 3.634, -1.799], [2.518, 1.454, -0.257], [1.259, 3.634, -0.257], [0.0, 1.454, -0.257], [-1.259, 3.634, -0.257], [-1.259, 2.18, 0.257], [-2.518, 4.361, 0.257], [1.259, 2.18, 0.257], [0.0, 4.361, 0.257], [-1.259, 2.18, 1.799], [-2.518, 4.361, 1.799], [1.259, 2.18, 1.799], [0.0, 4.361, 1.799], [0.0, 2.907, 2.313], [1.259, 0.727, 2.313], [2.518, 2.907, 2.313], [3.777, 0.727, 2.313], [0.0, 2.907, 3.849], [1.261, 0.728, 3.859], [2.516, 2.904, 3.848], [3.775, 0.728, 3.859], [1.259, 3.628, 4.357], [-1.261, 3.626, 4.351], [0.001, 1.458, 4.368], [2.518, 1.459, 4.375], [-1.258, 3.628, 5.88], [1.258, 3.625, 5.888], [-0.0, 1.457, 5.915], [2.52, 1.459, 5.922], [5.036, -0.007, 6.376], [2.516, -0.008, 6.384], [1.257, 2.182, 6.443], [3.781, 2.187, 6.446], [5.034, -0.003, 7.872], [2.519, -0.002, 7.879], [1.26, 2.184, 8.053], [3.774, 2.179, 8.056], [3.778, 0.679, 8.452], [1.258, 0.69, 8.45], [2.517, 2.938, 8.509], [0.001, 2.935, 8.508], [1.261, 0.098, 9.902], [3.773, 0.129, 9.916], [2.519, 3.576, 9.934], [0.002, 3.571, 9.933], [3.77, 0.963, 10.956], [1.251, 0.726, 11.108], [-0.013, 2.975, 11.156], [2.543, 2.977, 11.155], [1.264, 2.153, 12.491], [-1.255, 3.625, 12.854], [3.751, 0.783, 12.921], [1.161, 3.528, 14.899], [0.247, 1.148, 14.953], [2.767, 1.527, 15.244], [-1.145, 3.634, 16.508], [1.174, 2.235, 17.244], [3.903, 0.782, 17.81], [2.688, 3.117, 19.166], [1.714, 0.748, 19.438], [0.167, 2.734, 19.701], [3.901, 0.726, 21.075], [-1.35, 3.642, 21.621], [1.371, 2.204, 22.355]]}, "structure_relaxed_in_r2scan": {"lattice_angstrom": [[5.035, 0.0, 0.0], [-2.518, 4.361, 0.0], [-3.722, 2.147, 38.896]], "species": ["Ir", "Ir", "Ir", "Ir", "Zr", "Zr", "O", "O", "O", "O", "C", "C", "C", "C", "C", "C", "C", "C", "C", "C", "C", "C", "C", "C", "C", "C", "C", "C", "C", "C", "C", "C", "C", "C", "C", "C", "C", "C", "C", "C", "C", "C", "C", "C", "C", "C", "C", "C", "C", "C", "C", "C", "C", "C", "C", "C", "C", "C", "C", "C", "C", "C", "C", "C", "C", "C", "C", "C", "C", "C", "C", "C", "C", "C", "C", "C", "C", "C", "C", "C", "C", "C", "C", "C", "C", "C", "C", "C", "C", "C", "O", "O", "O", "O", "Zr", "Zr", "Ir", "Ir", "Ir", "Ir", "Zr", "Ir", "Zr", "Ir", "Ir", "Ir", "Zr", "Ir", "Zr"], "cartesian_positions_angstrom": [[-1.306, 2.408, -15.168], [2.834, 0.013, -15.065], [1.199, 1.979, -14.909], [-0.078, 2.946, -12.926], [-0.005, 0.001, -12.834], [2.534, 1.448, -12.515], [1.175, 0.77, -11.182], [2.462, 2.963, -11.169], [3.782, 0.717, -11.136], [-0.222, 3.037, -10.931], [0.676, 1.067, -9.947], [1.94, 3.244, -9.944], [4.321, 0.412, -9.921], [0.515, 2.613, -9.911], [1.235, 0.745, -8.521], [2.493, 2.925, -8.522], [3.807, 0.712, -8.469], [0.041, 2.886, -8.448], [2.518, 1.458, -8.065], [-1.256, 3.636, -8.067], [0.0, 1.454, -7.883], [1.262, 3.636, -7.884], [2.513, 1.455, -6.456], [-1.261, 3.635, -6.458], [0.001, 1.451, -6.389], [1.263, 3.636, -6.39], [-1.266, 2.182, -5.924], [2.511, 0.003, -5.924], [1.263, 2.179, -5.896], [0.007, -0.002, -5.896], [3.772, 2.181, -4.375], [2.515, 0.002, -4.376], [1.266, 2.179, -4.36], [-2.51, 4.358, -4.362], [1.263, 0.726, -3.849], [-0.001, 2.908, -3.86], [3.777, 0.726, -3.859], [2.522, 2.907, -3.849], [1.259, 0.727, -2.313], [0.0, 2.907, -2.313], [3.777, 0.727, -2.313], [2.518, 2.907, -2.313], [2.518, 1.454, -1.799], [1.259, 3.634, -1.799], [0.0, 1.454, -1.799], [-1.259, 3.634, -1.799], [2.518, 1.454, -0.257], [1.259, 3.634, -0.257], [0.0, 1.454, -0.257], [-1.259, 3.634, -0.257], [-1.259, 2.18, 0.257], [-2.518, 4.361, 0.257], [1.259, 2.18, 0.257], [0.0, 4.361, 0.257], [-1.259, 2.18, 1.799], [-2.518, 4.361, 1.799], [1.259, 2.18, 1.799], [0.0, 4.361, 1.799], [0.0, 2.907, 2.313], [1.259, 0.727, 2.313], [2.518, 2.907, 2.313], [3.777, 0.727, 2.313], [-0.001, 2.904, 3.849], [1.259, 0.723, 3.858], [2.521, 2.905, 3.848], [3.779, 0.727, 3.862], [1.26, 3.625, 4.36], [-1.258, 3.626, 4.367], [0.004, 1.458, 4.374], [2.516, 1.458, 4.369], [-1.258, 3.624, 5.9], [1.26, 3.628, 5.897], [-0.001, 1.457, 5.923], [2.522, 1.458, 5.917], [5.039, -0.005, 6.396], [2.516, -0.003, 6.391], [1.262, 2.179, 6.447], [3.777, 2.18, 6.459], [5.039, -0.001, 7.891], [2.518, -0.001, 7.886], [1.26, 2.185, 8.056], [3.78, 2.182, 8.067], [3.777, 0.682, 8.45], [1.262, 0.696, 8.47], [2.518, 2.935, 8.523], [0.005, 2.937, 8.524], [1.26, 0.092, 9.918], [3.777, 0.123, 9.91], [2.525, 3.572, 9.947], [0.003, 3.574, 9.948], [3.778, 0.959, 10.942], [1.254, 0.707, 11.136], [-0.004, 2.983, 11.177], [2.543, 2.982, 11.173], [1.265, 2.152, 12.513], [-1.257, 3.626, 12.833], [3.749, 0.793, 12.942], [1.158, 3.564, 14.955], [0.235, 1.187, 14.992], [2.749, 1.546, 15.254], [-1.158, 3.648, 16.511], [1.173, 2.261, 17.281], [3.919, 0.8, 17.834], [2.759, 3.091, 19.16], [1.648, 0.791, 19.492], [0.239, 2.844, 19.746], [3.921, 0.764, 21.099], [-1.341, 3.668, 21.638], [1.361, 2.209, 22.392]]}}, {"contact_face": "(111)", "contact_strains_percent": [-3.6, -3.6], "area_angstrom2": 22.0, "formula": "C80Ir13O8Zr8", "electron_barrier_eV": 4.03, "hole_barrier_eV": 1.27, "interface_energy_J_per_m2": -2.93, "k_mesh": [6, 6, 1], "largest_force_eV_per_angstrom": 0.295, "relaxation_settled": true, "thickest_mixed_layer_angstrom": 0.0, "contact_atoms": 21, "contact_atoms_over_3.6_angstrom_from_the_semiconductors": 15, "structure_from_the_learned_potential": {"lattice_angstrom": [[5.035, 0.0, 0.0], [-2.518, 4.361, 0.0], [-0.109, -1.079, 38.84]], "species": ["Ir", "Ir", "Ir", "Zr", "Ir", "Zr", "O", "O", "O", "O", "C", "C", "C", "C", "C", "C", "C", "C", "C", "C", "C", "C", "C", "C", "C", "C", "C", "C", "C", "C", "C", "C", "C", "C", "C", "C", "C", "C", "C", "C", "C", "C", "C", "C", "C", "C", "C", "C", "C", "C", "C", "C", "C", "C", "C", "C", "C", "C", "C", "C", "C", "C", "C", "C", "C", "C", "C", "C", "C", "C", "C", "C", "C", "C", "C", "C", "C", "C", "C", "C", "C", "C", "C", "C", "C", "C", "C", "C", "C", "C", "O", "O", "O", "O", "Zr", "Zr", "Ir", "Ir", "Ir", "Ir", "Zr", "Ir", "Zr", "Ir", "Ir", "Ir", "Zr", "Ir", "Zr"], "cartesian_positions_angstrom": [[2.716, 2.785, -15.224], [3.599, 0.384, -14.765], [1.088, 0.804, -14.922], [-0.11, 2.71, -13.436], [2.582, 3.926, -12.813], [2.372, 1.254, -12.275], [0.398, 2.624, -11.419], [4.065, 0.616, -11.283], [2.878, 2.82, -10.993], [1.76, 0.406, -10.622], [0.708, 2.497, -10.052], [4.466, 0.347, -9.977], [2.081, 3.184, -9.924], [0.845, 0.971, -9.833], [0.035, 2.899, -8.514], [3.818, 0.709, -8.509], [2.502, 2.924, -8.48], [1.213, 0.76, -8.414], [-1.256, 3.639, -8.018], [2.522, 1.457, -8.034], [1.257, 3.64, -7.917], [-0.017, 1.475, -7.892], [2.519, 1.458, -6.446], [-1.256, 3.632, -6.433], [-0.014, 1.466, -6.393], [1.252, 3.638, -6.404], [2.512, 0.009, -5.913], [2.518, 4.363, -5.905], [1.26, 2.182, -5.902], [-1.271, 2.186, -5.904], [-1.262, 2.185, -4.362], [-0.006, 4.365, -4.368], [2.52, 4.363, -4.365], [1.26, 2.178, -4.364], [1.259, 0.728, -3.843], [-0.001, 2.911, -3.853], [3.771, 0.73, -3.855], [2.517, 2.909, -3.846], [1.259, 0.727, -2.313], [0.0, 2.907, -2.313], [3.777, 0.727, -2.313], [2.518, 2.907, -2.313], [2.518, 1.454, -1.799], [1.259, 3.634, -1.799], [0.0, 1.454, -1.799], [-1.259, 3.634, -1.799], [2.518, 1.454, -0.257], [1.259, 3.634, -0.257], [0.0, 1.454, -0.257], [-1.259, 3.634, -0.257], [-1.259, 2.18, 0.257], [-2.518, 4.361, 0.257], [1.259, 2.18, 0.257], [0.0, 4.361, 0.257], [-1.259, 2.18, 1.799], [-2.518, 4.361, 1.799], [1.259, 2.18, 1.799], [0.0, 4.361, 1.799], [0.0, 2.907, 2.313], [1.259, 0.727, 2.313], [2.518, 2.907, 2.313], [3.777, 0.727, 2.313], [-0.0, 2.906, 3.847], [1.261, 0.727, 3.855], [2.52, 2.904, 3.847], [3.777, 0.728, 3.852], [-1.259, 3.629, 4.358], [1.26, 3.629, 4.361], [0.001, 1.456, 4.366], [2.519, 1.456, 4.365], [-1.258, 3.632, 5.896], [1.262, 3.632, 5.898], [-0.002, 1.465, 5.914], [2.519, 1.465, 5.912], [0.002, 4.365, 6.388], [0.001, 0.007, 6.386], [3.776, 2.184, 6.45], [1.258, 2.182, 6.446], [0.001, 4.362, 7.884], [0.003, 0.009, 7.88], [-1.256, 2.187, 8.049], [1.265, 2.18, 8.048], [3.778, 0.69, 8.469], [1.26, 0.686, 8.471], [0.005, 2.936, 8.501], [2.52, 2.954, 8.486], [0.004, 3.53, 9.92], [3.777, 0.058, 9.926], [1.266, 0.049, 9.924], [2.518, 3.51, 9.927], [2.507, 2.692, 10.971], [3.754, 0.686, 11.138], [0.004, 2.898, 11.117], [1.3, 0.658, 11.143], [0.019, 1.452, 12.494], [2.532, -0.007, 12.847], [2.476, 2.909, 12.929], [-1.274, 1.946, 14.904], [0.367, -0.01, 15.023], [1.256, 2.39, 15.172], [2.598, 0.031, 16.504], [-0.093, 1.445, 17.248], [2.613, 2.919, 17.793], [1.331, 0.568, 19.244], [0.41, 2.975, 19.363], [3.848, 1.005, 19.687], [2.555, 3.03, 21.042], [2.438, -0.023, 21.651], [-0.034, 1.614, 22.208]]}, "structure_relaxed_in_r2scan": {"lattice_angstrom": [[5.035, 0.0, 0.0], [-2.518, 4.361, 0.0], [-0.142, -1.056, 38.844]], "species": ["Ir", "Ir", "Ir", "Zr", "Ir", "Zr", "O", "O", "O", "O", "C", "C", "C", "C", "C", "C", "C", "C", "C", "C", "C", "C", "C", "C", "C", "C", "C", "C", "C", "C", "C", "C", "C", "C", "C", "C", "C", "C", "C", "C", "C", "C", "C", "C", "C", "C", "C", "C", "C", "C", "C", "C", "C", "C", "C", "C", "C", "C", "C", "C", "C", "C", "C", "C", "C", "C", "C", "C", "C", "C", "C", "C", "C", "C", "C", "C", "C", "C", "C", "C", "C", "C", "C", "C", "C", "C", "C", "C", "C", "C", "O", "O", "O", "O", "Zr", "Zr", "Ir", "Ir", "Ir", "Ir", "Zr", "Ir", "Zr", "Ir", "Ir", "Ir", "Zr", "Ir", "Zr"], "cartesian_positions_angstrom": [[2.726, 2.79, -15.258], [3.646, 0.422, -14.761], [1.123, 0.776, -14.952], [-0.073, 2.727, -13.488], [2.619, 3.902, -12.787], [2.404, 1.251, -12.262], [0.418, 2.596, -11.459], [4.061, 0.603, -11.276], [2.872, 2.764, -10.951], [1.691, 0.376, -10.679], [0.694, 2.477, -10.062], [4.448, 0.336, -9.974], [2.069, 3.166, -9.913], [0.825, 0.959, -9.845], [0.03, 2.89, -8.524], [3.821, 0.7, -8.502], [2.494, 2.909, -8.48], [1.214, 0.747, -8.426], [-1.259, 3.625, -8.037], [2.524, 1.444, -8.041], [1.25, 3.632, -7.917], [-0.017, 1.468, -7.893], [2.528, 1.458, -6.448], [-1.251, 3.633, -6.445], [-0.013, 1.466, -6.394], [1.25, 3.636, -6.403], [2.517, 0.008, -5.918], [2.516, 4.362, -5.91], [1.26, 2.182, -5.905], [-1.261, 2.189, -5.904], [-1.262, 2.185, -4.368], [-0.002, 4.366, -4.375], [2.518, 4.358, -4.367], [1.264, 2.178, -4.365], [1.257, 0.725, -3.856], [0.002, 2.91, -3.856], [3.778, 0.73, -3.856], [2.519, 2.908, -3.853], [1.259, 0.727, -2.313], [0.0, 2.907, -2.313], [3.777, 0.727, -2.313], [2.518, 2.907, -2.313], [2.518, 1.454, -1.799], [1.259, 3.634, -1.799], [0.0, 1.454, -1.799], [-1.259, 3.634, -1.799], [2.518, 1.454, -0.257], [1.259, 3.634, -0.257], [0.0, 1.454, -0.257], [-1.259, 3.634, -0.257], [-1.259, 2.18, 0.257], [-2.518, 4.361, 0.257], [1.259, 2.18, 0.257], [0.0, 4.361, 0.257], [-1.259, 2.18, 1.799], [-2.518, 4.361, 1.799], [1.259, 2.18, 1.799], [0.0, 4.361, 1.799], [0.0, 2.907, 2.313], [1.259, 0.727, 2.313], [2.518, 2.907, 2.313], [3.777, 0.727, 2.313], [0.001, 2.905, 3.85], [1.26, 0.727, 3.861], [2.519, 2.907, 3.848], [3.778, 0.728, 3.861], [-1.257, 3.626, 4.362], [1.26, 3.627, 4.362], [0.001, 1.461, 4.368], [2.519, 1.461, 4.376], [-1.258, 3.625, 5.899], [1.257, 3.625, 5.9], [-0.002, 1.452, 5.909], [2.517, 1.449, 5.923], [-0.001, 4.354, 6.398], [0.001, -0.001, 6.389], [3.779, 2.173, 6.45], [1.254, 2.171, 6.449], [0.002, 4.365, 7.895], [0.002, 0.01, 7.885], [-1.26, 2.182, 8.05], [1.264, 2.181, 8.05], [3.779, 0.694, 8.47], [1.261, 0.692, 8.477], [0.002, 2.928, 8.501], [2.521, 2.946, 8.486], [0.003, 3.522, 9.919], [3.777, 0.05, 9.926], [1.264, 0.041, 9.932], [2.518, 3.498, 9.922], [2.505, 2.688, 10.964], [3.759, 0.67, 11.142], [0.009, 2.91, 11.129], [1.29, 0.64, 11.158], [0.013, 1.449, 12.501], [2.531, -0.02, 12.818], [2.48, 2.899, 12.943], [-1.291, 1.941, 14.953], [0.374, -0.012, 15.031], [1.233, 2.392, 15.155], [2.604, 0.017, 16.504], [-0.07, 1.428, 17.26], [2.641, 2.931, 17.826], [1.353, 0.655, 19.296], [0.369, 3.036, 19.29], [3.874, 1.028, 19.712], [2.557, 3.037, 21.057], [2.459, -0.029, 21.656], [-0.024, 1.622, 22.173]]}}, {"contact_face": "(311)", "contact_strains_percent": [0.7, -3.6], "area_angstrom2": 43.9, "formula": "C160Ir21O16Zr12", "electron_barrier_eV": 4.03, "hole_barrier_eV": 1.27, "interface_energy_J_per_m2": -2.98, "k_mesh": [6, 4, 1], "largest_force_eV_per_angstrom": 0.349, "relaxation_settled": true, "thickest_mixed_layer_angstrom": 0.0, "contact_atoms": 33, "contact_atoms_over_3.6_angstrom_from_the_semiconductors": 25, "structure_from_the_learned_potential": {"lattice_angstrom": [[-5.035, 0.0, 0.0], [2.518, -8.722, 0.0], [-1.299, 1.064, 35.915]], "species": ["Zr", "Ir", "Ir", "Zr", "Ir", "Ir", "Ir", "Ir", "Zr", "Zr", "O", "O", "O", "O", "O", "O", "O", "O", "C", "C", "C", "C", "C", "C", "C", "C", "C", "C", "C", "C", "C", "C", "C", "C", "C", "C", "C", "C", "C", "C", "C", "C", "C", "C", "C", "C", "C", "C", "C", "C", "C", "C", "C", "C", "C", "C", "C", "C", "C", "C", "C", "C", "C", "C", "C", "C", "C", "C", "C", "C", "C", "C", "C", "C", "C", "C", "C", "C", "C", "C", "C", "C", "C", "C", "C", "C", "C", "C", "C", "C", "C", "C", "C", "C", "C", "C", "C", "C", "C", "C", "C", "C", "C", "C", "C", "C", "C", "C", "C", "C", "C", "C", "C", "C", "C", "C", "C", "C", "C", "C", "C", "C", "C", "C", "C", "C", "C", "C", "C", "C", "C", "C", "C", "C", "C", "C", "C", "C", "C", "C", "C", "C", "C", "C", "C", "C", "C", "C", "C", "C", "C", "C", "C", "C", "C", "C", "C", "C", "C", "C", "C", "C", "C", "C", "C", "C", "C", "C", "C", "C", "C", "C", "C", "C", "C", "C", "C", "C", "O", "O", "O", "O", "O", "O", "O", "O", "Zr", "Zr", "Ir", "Ir", "Ir", "Zr", "Ir", "Ir", "Ir", "Zr", "Ir", "Zr", "Ir", "Ir", "Ir", "Zr", "Ir", "Zr", "Ir", "Ir", "Ir", "Zr", "Ir"], "cartesian_positions_angstrom": [[-1.365, -5.938, -13.952], [-0.008, 0.144, -13.61], [-3.651, -4.198, -13.413], [-1.262, -2.856, -13.25], [-0.029, -9.079, -13.419], [0.9, -6.673, -12.751], [0.004, -4.533, -11.326], [-1.17, -0.467, -11.335], [-3.774, -1.998, -11.305], [-1.735, -6.843, -11.066], [-1.277, -3.624, -9.944], [-3.755, -3.592, -9.943], [-0.107, -5.95, -9.883], [-2.493, -1.415, -9.878], [-0.01, -1.437, -9.872], [1.357, -7.85, -9.88], [-2.595, -5.708, -9.82], [-1.196, -8.12, -9.789], [-1.245, -3.644, -8.558], [-3.784, -3.63, -8.52], [-0.037, -5.832, -8.486], [1.283, -7.993, -8.489], [-2.506, -1.448, -8.48], [-2.542, -5.798, -8.459], [0.002, -1.453, -8.469], [-1.247, -8.014, -8.427], [-2.51, -2.914, -8.007], [0.002, -2.913, -7.982], [1.232, -5.084, -7.978], [-1.273, -5.083, -7.964], [-1.249, -0.725, -7.967], [0.008, -7.279, -7.946], [-2.518, -7.266, -7.941], [-3.771, -0.731, -7.933], [-2.512, -2.919, -6.442], [-0.006, -2.918, -6.43], [1.247, -5.095, -6.43], [-1.26, -5.087, -6.425], [0.004, -7.278, -6.414], [-1.255, -0.726, -6.422], [-2.514, -7.271, -6.416], [-3.77, -0.748, -6.404], [-2.525, -4.366, -5.92], [-1.26, -2.184, -5.914], [0.001, -4.368, -5.905], [-3.776, -2.201, -5.908], [1.255, -6.55, -5.903], [-1.256, -6.545, -5.898], [-2.512, -8.73, -5.898], [0.004, -8.729, -5.902], [-2.531, -4.368, -4.374], [-0.011, -4.356, -4.365], [-1.262, -2.179, -4.368], [-3.776, -2.185, -4.366], [1.25, -6.535, -4.367], [-1.261, -6.547, -4.362], [-5.043, -0.002, -4.364], [-0.008, -8.718, -4.368], [-0.0, -1.454, -3.856], [1.253, -7.994, -3.855], [-0.01, -5.811, -3.854], [-2.52, -1.45, -3.854], [-1.271, -8.001, -3.851], [-2.521, -5.822, -3.853], [-3.783, -3.635, -3.855], [-1.274, -3.634, -3.859], [0.0, -1.454, -2.313], [1.259, -7.995, -2.313], [0.0, -5.814, -2.313], [-2.518, -1.454, -2.313], [-1.259, -7.995, -2.313], [-2.518, -5.814, -2.313], [-3.777, -3.634, -2.313], [-1.259, -3.634, -2.313], [-3.777, -0.727, -1.799], [-2.518, -7.268, -1.799], [1.259, -5.088, -1.799], [-1.259, -0.727, -1.799], [0.0, -7.268, -1.799], [-1.259, -5.088, -1.799], [-2.518, -2.907, -1.799], [0.0, -2.907, -1.799], [-3.777, -0.727, -0.257], [-2.518, -7.268, -0.257], [1.259, -5.088, -0.257], [-1.259, -0.727, -0.257], [0.0, -7.268, -0.257], [-1.259, -5.088, -0.257], [-2.518, -2.907, -0.257], [0.0, -2.907, -0.257], [-2.518, 0.0, 0.257], [-1.259, -6.541, 0.257], [-2.518, -4.361, 0.257], [0.0, 0.0, 0.257], [1.259, -6.541, 0.257], [0.0, -4.361, 0.257], [-1.259, -2.18, 0.257], [-3.777, -2.18, 0.257], [-2.518, 0.0, 1.799], [-1.259, -6.541, 1.799], [-2.518, -4.361, 1.799], [0.0, 0.0, 1.799], [1.259, -6.541, 1.799], [0.0, -4.361, 1.799], [-1.259, -2.18, 1.799], [-3.777, -2.18, 1.799], [1.259, -7.995, 2.313], [0.0, -5.814, 2.313], [-1.259, -3.634, 2.313], [-1.259, -7.995, 2.313], [-2.518, -5.814, 2.313], [-3.777, -3.634, 2.313], [0.0, -1.454, 2.313], [-2.518, -1.454, 2.313], [1.254, -7.998, 3.859], [-0.007, -5.815, 3.858], [-1.264, -3.634, 3.853], [-1.259, -8.002, 3.854], [-2.516, -5.816, 3.851], [-3.778, -3.638, 3.856], [-0.008, -1.45, 3.856], [-2.521, -1.463, 3.854], [-0.004, -7.269, 4.372], [-0.003, -2.907, 4.364], [-1.264, -5.086, 4.37], [-3.777, -0.732, 4.375], [-1.269, -0.729, 4.37], [-2.518, -7.27, 4.366], [1.26, -5.094, 4.364], [-2.52, -2.913, 4.377], [-1.256, -5.092, 5.906], [-0.004, -7.261, 5.911], [-0.002, -2.905, 5.905], [-3.779, -0.734, 5.916], [1.245, -5.098, 5.898], [-1.264, -0.73, 5.909], [-2.521, -2.918, 5.913], [-2.524, -7.28, 5.91], [-2.528, -4.381, 6.408], [-1.262, -2.183, 6.421], [0.001, -4.363, 6.415], [1.259, -6.544, 6.426], [-0.003, -8.714, 6.42], [-3.777, -2.186, 6.424], [-0.004, -0.008, 6.435], [-1.271, -6.544, 6.422], [-1.261, -2.182, 7.955], [-2.514, -4.371, 7.946], [-3.778, -2.189, 7.955], [-0.009, -4.366, 7.955], [-2.524, 0.007, 7.964], [1.251, -6.558, 7.971], [-1.267, -6.546, 7.962], [2.514, -8.724, 7.983], [-1.26, -3.635, 8.468], [-2.521, -1.445, 8.46], [-3.773, -3.647, 8.457], [0.001, -1.463, 8.47], [-0.012, -5.827, 8.482], [-2.527, -5.826, 8.471], [-1.265, -7.991, 8.492], [1.255, -8.0, 8.503], [-1.258, -3.634, 9.998], [-2.516, -1.451, 9.985], [-3.777, -3.647, 9.98], [0.008, -1.461, 10.014], [-2.53, -5.825, 10.004], [-0.029, -5.829, 10.028], [-1.277, -7.99, 10.043], [1.269, -7.994, 10.065], [-2.512, -2.892, 10.478], [1.238, -5.113, 10.502], [-3.78, -0.731, 10.519], [-1.299, -5.082, 10.535], [-1.246, -0.739, 10.535], [0.024, -2.916, 10.532], [-0.016, -7.288, 10.565], [-2.513, -7.252, 10.619], [-2.451, -2.786, 11.843], [1.186, -5.191, 11.866], [-1.372, -4.958, 11.93], [0.113, -3.055, 11.928], [-3.795, -0.735, 11.928], [-1.228, -0.756, 11.937], [0.008, -7.325, 11.989], [-2.553, -7.293, 12.008], [-2.988, -4.058, 13.117], [-2.518, -0.19, 13.363], [0.06, -1.709, 13.383], [-1.256, -6.388, 13.37], [-0.418, -4.22, 14.741], [-2.503, -8.033, 15.295], [-3.746, -2.387, 15.592], [0.161, -6.643, 15.46], [-1.253, -1.831, 15.527], [-2.679, -4.963, 15.983], [-2.775, -0.188, 16.783], [-0.147, -4.03, 17.542], [-1.401, -6.737, 17.599], [-2.373, -2.49, 17.9], [1.097, -7.052, 18.04], [-0.071, -0.87, 18.074], [-2.656, -4.89, 18.903], [-2.566, -0.173, 19.894], [-4.081, -2.951, 19.883], [-2.324, -7.187, 20.124], [-1.549, -3.008, 20.399], [-0.094, -5.716, 20.34], [-0.156, -0.902, 21.022]]}, "structure_relaxed_in_r2scan": {"lattice_angstrom": [[-5.035, 0.0, 0.0], [2.518, -8.722, 0.0], [-1.271, 0.966, 35.936]], "species": ["Zr", "Ir", "Ir", "Zr", "Ir", "Ir", "Ir", "Ir", "Zr", "Zr", "O", "O", "O", "O", "O", "O", "O", "O", "C", "C", "C", "C", "C", "C", "C", "C", "C", "C", "C", "C", "C", "C", "C", "C", "C", "C", "C", "C", "C", "C", "C", "C", "C", "C", "C", "C", "C", "C", "C", "C", "C", "C", "C", "C", "C", "C", "C", "C", "C", "C", "C", "C", "C", "C", "C", "C", "C", "C", "C", "C", "C", "C", "C", "C", "C", "C", "C", "C", "C", "C", "C", "C", "C", "C", "C", "C", "C", "C", "C", "C", "C", "C", "C", "C", "C", "C", "C", "C", "C", "C", "C", "C", "C", "C", "C", "C", "C", "C", "C", "C", "C", "C", "C", "C", "C", "C", "C", "C", "C", "C", "C", "C", "C", "C", "C", "C", "C", "C", "C", "C", "C", "C", "C", "C", "C", "C", "C", "C", "C", "C", "C", "C", "C", "C", "C", "C", "C", "C", "C", "C", "C", "C", "C", "C", "C", "C", "C", "C", "C", "C", "C", "C", "C", "C", "C", "C", "C", "C", "C", "C", "C", "C", "C", "C", "C", "C", "C", "C", "O", "O", "O", "O", "O", "O", "O", "O", "Zr", "Zr", "Ir", "Ir", "Ir", "Zr", "Ir", "Ir", "Ir", "Zr", "Ir", "Zr", "Ir", "Ir", "Ir", "Zr", "Ir", "Zr", "Ir", "Ir", "Ir", "Zr", "Ir"], "cartesian_positions_angstrom": [[-1.344, -5.916, -13.996], [-0.004, 0.266, -13.579], [-3.586, -4.226, -13.455], [-1.226, -2.836, -13.28], [-0.024, -9.025, -13.477], [0.827, -6.617, -12.682], [0.032, -4.493, -11.328], [-1.221, -0.45, -11.373], [-3.774, -1.979, -11.286], [-1.72, -6.82, -11.063], [-1.295, -3.635, -9.946], [-3.758, -3.588, -9.934], [-0.118, -5.935, -9.88], [-2.493, -1.435, -9.871], [-0.032, -1.454, -9.874], [1.372, -7.884, -9.878], [-2.611, -5.72, -9.818], [-1.201, -8.12, -9.801], [-1.249, -3.656, -8.562], [-3.785, -3.631, -8.523], [-0.033, -5.827, -8.491], [1.28, -7.994, -8.49], [-2.503, -1.452, -8.48], [-2.542, -5.801, -8.459], [-0.008, -1.459, -8.476], [-1.241, -8.023, -8.434], [-2.513, -2.916, -8.006], [-0.006, -2.921, -7.989], [1.238, -5.086, -7.976], [-1.272, -5.09, -7.96], [-1.251, -0.727, -7.966], [0.006, -7.274, -7.958], [-2.511, -7.272, -7.946], [-3.777, -0.743, -7.94], [-2.514, -2.913, -6.447], [-0.003, -2.909, -6.436], [1.244, -5.08, -6.43], [-1.258, -5.081, -6.424], [0.008, -7.266, -6.421], [-1.258, -0.725, -6.422], [-2.512, -7.27, -6.416], [-3.773, -0.736, -6.412], [-2.522, -4.36, -5.919], [-1.26, -2.182, -5.915], [-0.004, -4.355, -5.907], [-3.774, -2.188, -5.917], [1.263, -6.538, -5.909], [-1.256, -6.538, -5.908], [-2.516, -8.724, -5.905], [0.002, -8.719, -5.903], [-2.518, -4.356, -4.373], [-0.002, -4.354, -4.367], [-1.257, -2.177, -4.367], [-3.772, -2.185, -4.374], [1.264, -6.536, -4.368], [-1.256, -6.536, -4.367], [-5.033, -0.002, -4.367], [0.004, -8.723, -4.365], [0.007, -1.455, -3.855], [1.262, -7.993, -3.854], [0.004, -5.809, -3.854], [-2.518, -1.454, -3.854], [-1.256, -7.993, -3.854], [-2.515, -5.807, -3.854], [-3.776, -3.632, -3.854], [-1.26, -3.63, -3.855], [0.0, -1.454, -2.313], [1.259, -7.995, -2.313], [0.0, -5.814, -2.313], [-2.518, -1.454, -2.313], [-1.259, -7.995, -2.313], [-2.518, -5.814, -2.313], [-3.777, -3.634, -2.313], [-1.259, -3.634, -2.313], [-3.777, -0.727, -1.799], [-2.518, -7.268, -1.799], [1.259, -5.088, -1.799], [-1.259, -0.727, -1.799], [0.0, -7.268, -1.799], [-1.259, -5.088, -1.799], [-2.518, -2.907, -1.799], [0.0, -2.907, -1.799], [-3.777, -0.727, -0.257], [-2.518, -7.268, -0.257], [1.259, -5.088, -0.257], [-1.259, -0.727, -0.257], [0.0, -7.268, -0.257], [-1.259, -5.088, -0.257], [-2.518, -2.907, -0.257], [0.0, -2.907, -0.257], [-2.518, 0.0, 0.257], [-1.259, -6.541, 0.257], [-2.518, -4.361, 0.257], [0.0, 0.0, 0.257], [1.259, -6.541, 0.257], [0.0, -4.361, 0.257], [-1.259, -2.18, 0.257], [-3.777, -2.18, 0.257], [-2.518, 0.0, 1.799], [-1.259, -6.541, 1.799], [-2.518, -4.361, 1.799], [0.0, 0.0, 1.799], [1.259, -6.541, 1.799], [0.0, -4.361, 1.799], [-1.259, -2.18, 1.799], [-3.777, -2.18, 1.799], [1.259, -7.995, 2.313], [0.0, -5.814, 2.313], [-1.259, -3.634, 2.313], [-1.259, -7.995, 2.313], [-2.518, -5.814, 2.313], [-3.777, -3.634, 2.313], [0.0, -1.454, 2.313], [-2.518, -1.454, 2.313], [1.257, -7.994, 3.852], [-0.001, -5.814, 3.852], [-1.26, -3.635, 3.854], [-1.259, -7.992, 3.853], [-2.521, -5.814, 3.854], [-3.777, -3.633, 3.854], [0.001, -1.45, 3.855], [-2.519, -1.452, 3.854], [-0.001, -7.267, 4.366], [-0.001, -2.904, 4.367], [-1.261, -5.089, 4.37], [-3.776, -0.722, 4.366], [-1.26, -0.724, 4.363], [-2.52, -7.269, 4.366], [1.256, -5.087, 4.37], [-2.518, -2.905, 4.368], [-1.261, -5.086, 5.91], [-0.001, -7.268, 5.908], [-0.002, -2.904, 5.908], [-3.778, -0.724, 5.909], [1.258, -5.088, 5.912], [-1.26, -0.724, 5.904], [-2.517, -2.897, 5.909], [-2.521, -7.27, 5.909], [-2.518, -4.354, 6.415], [-1.257, -2.173, 6.425], [-0.0, -4.36, 6.422], [1.256, -6.543, 6.428], [0.001, -8.718, 6.426], [-3.78, -2.176, 6.424], [-0.004, 0.0, 6.43], [-1.262, -6.543, 6.419], [-1.259, -2.179, 7.963], [-2.518, -4.357, 7.955], [-3.777, -2.18, 7.962], [-0.003, -4.36, 7.961], [-2.517, 0.013, 7.971], [1.254, -6.535, 7.973], [-1.266, -6.54, 7.96], [2.518, -8.713, 7.979], [-1.256, -3.634, 8.477], [-2.518, -1.44, 8.465], [-3.777, -3.635, 8.474], [-0.0, -1.451, 8.477], [-0.017, -5.817, 8.482], [-2.52, -5.811, 8.478], [-1.26, -7.985, 8.495], [1.26, -7.981, 8.504], [-1.252, -3.619, 10.013], [-2.52, -1.439, 9.993], [-3.774, -3.626, 10.004], [0.006, -1.454, 10.02], [-2.521, -5.811, 10.014], [-0.022, -5.813, 10.029], [-1.264, -7.988, 10.046], [1.269, -7.988, 10.066], [-2.503, -2.878, 10.489], [1.24, -5.101, 10.505], [-3.786, -0.726, 10.532], [-1.288, -5.066, 10.547], [-1.248, -0.732, 10.534], [0.02, -2.905, 10.55], [-0.008, -7.269, 10.573], [-2.501, -7.244, 10.618], [-2.458, -2.779, 11.855], [1.168, -5.176, 11.865], [-1.372, -4.96, 11.936], [0.107, -3.023, 11.938], [-3.809, -0.725, 11.93], [-1.235, -0.744, 11.925], [0.014, -7.311, 11.985], [-2.543, -7.268, 12.001], [-2.984, -4.077, 13.115], [-2.518, -0.194, 13.34], [0.031, -1.726, 13.427], [-1.221, -6.398, 13.379], [-0.431, -4.268, 14.74], [-2.491, -8.057, 15.339], [-3.785, -2.417, 15.629], [0.179, -6.669, 15.509], [-1.29, -1.856, 15.538], [-2.608, -4.971, 16.049], [-2.814, -0.233, 16.829], [-0.059, -4.082, 17.591], [-1.292, -6.665, 17.721], [-2.363, -2.623, 17.876], [1.205, -7.152, 17.96], [-0.072, -0.96, 18.112], [-2.784, -4.957, 19.002], [-2.59, -0.234, 19.888], [-3.832, -2.751, 20.029], [-2.373, -7.309, 20.113], [-1.295, -3.237, 20.276], [-0.068, -5.829, 20.388], [-0.298, -0.965, 21.188]]}}, {"contact_face": "(311)", "contact_strains_percent": [0.7, -3.6], "area_angstrom2": 43.9, "formula": "C144Ir22O16Zr12", "electron_barrier_eV": 4.02, "hole_barrier_eV": 1.28, "interface_energy_J_per_m2": -2.9, "k_mesh": [6, 4, 1], "largest_force_eV_per_angstrom": 0.315, "relaxation_settled": false, "thickest_mixed_layer_angstrom": 0.0, "contact_atoms": 34, "contact_atoms_over_3.6_angstrom_from_the_semiconductors": 26, "structure_from_the_learned_potential": {"lattice_angstrom": [[-5.035, 0.0, 0.0], [2.518, -8.722, 0.0], [-1.218, -0.818, 34.14]], "species": ["Zr", "Ir", "Ir", "Zr", "Ir", "Ir", "Ir", "Ir", "Zr", "Zr", "O", "O", "O", "O", "O", "O", "O", "O", "C", "C", "C", "C", "C", "C", "C", "C", "C", "C", "C", "C", "C", "C", "C", "C", "C", "C", "C", "C", "C", "C", "C", "C", "C", "C", "C", "C", "C", "C", "C", "C", "C", "C", "C", "C", "C", "C", "C", "C", "C", "C", "C", "C", "C", "C", "C", "C", "C", "C", "C", "C", "C", "C", "C", "C", "C", "C", "C", "C", "C", "C", "C", "C", "C", "C", "C", "C", "C", "C", "C", "C", "C", "C", "C", "C", "C", "C", "C", "C", "C", "C", "C", "C", "C", "C", "C", "C", "C", "C", "C", "C", "C", "C", "C", "C", "C", "C", "C", "C", "C", "C", "C", "C", "C", "C", "C", "C", "C", "C", "C", "C", "C", "C", "C", "C", "C", "C", "C", "C", "C", "C", "C", "C", "C", "C", "C", "C", "C", "C", "C", "C", "C", "C", "C", "C", "C", "C", "C", "C", "C", "C", "C", "C", "O", "O", "O", "O", "O", "O", "O", "O", "Zr", "Zr", "Ir", "Ir", "Ir", "Ir", "Zr", "Ir", "Ir", "Zr", "Ir", "Ir", "Zr", "Ir", "Ir", "Zr", "Ir", "Ir", "Zr", "Ir", "Ir", "Zr", "Ir", "Ir"], "cartesian_positions_angstrom": [[-2.466, -3.552, -13.965], [-1.12, -0.634, -13.679], [-0.148, -5.276, -13.402], [-2.526, -6.654, -13.297], [-3.588, -0.525, -13.303], [0.209, -2.766, -12.774], [1.264, -4.931, -11.35], [-0.054, -0.275, -11.314], [0.009, -7.466, -11.3], [-2.084, -2.617, -11.068], [-2.497, -5.847, -9.954], [-0.037, -5.864, -9.946], [-3.669, -3.514, -9.891], [-1.295, -8.027, -9.875], [1.272, -8.008, -9.859], [-0.082, -1.595, -9.85], [-1.187, -3.719, -9.808], [-2.573, -1.335, -9.775], [-2.538, -5.807, -8.568], [-0.002, -5.817, -8.527], [-3.759, -3.624, -8.49], [-0.032, -1.464, -8.462], [-1.29, -8.014, -8.474], [-1.242, -3.651, -8.447], [1.254, -8.009, -8.455], [-2.54, -1.432, -8.414], [1.257, -5.089, -8.012], [-0.017, -7.267, -7.982], [-1.266, -5.103, -7.976], [-2.532, -7.262, -7.973], [0.005, -2.912, -7.948], [-2.516, -2.91, -7.94], [-3.81, -0.732, -7.929], [-1.269, -0.729, -7.922], [1.255, -5.092, -6.452], [-1.26, -5.098, -6.434], [-2.524, -7.264, -6.43], [-0.008, -7.275, -6.425], [0.006, -2.916, -6.419], [-2.516, -2.916, -6.418], [-3.795, -0.732, -6.406], [-1.265, -0.724, -6.401], [-2.523, -4.371, -5.918], [1.253, -6.539, -5.919], [0.003, -4.37, -5.922], [-1.267, -6.541, -5.913], [-1.258, -2.189, -5.905], [-0.015, -8.728, -5.893], [-2.526, -8.719, -5.896], [-3.778, -2.191, -5.902], [-2.514, -4.37, -4.368], [0.008, -4.361, -4.376], [-1.26, -6.548, -4.373], [1.257, -6.544, -4.37], [-1.255, -2.181, -4.364], [0.005, -8.725, -4.355], [2.522, -8.72, -4.36], [-3.782, -2.18, -4.364], [-0.001, -1.452, -3.843], [1.264, -7.994, -3.846], [-0.004, -5.815, -3.861], [-2.52, -1.462, -3.844], [-1.254, -7.994, -3.844], [-2.516, -5.824, -3.852], [-3.771, -3.636, -3.854], [-1.252, -3.64, -3.856], [0.0, -1.454, -2.313], [1.259, -7.995, -2.313], [0.0, -5.814, -2.313], [-2.518, -1.454, -2.313], [-1.259, -7.995, -2.313], [-2.518, -5.814, -2.313], [-3.777, -3.634, -2.313], [-1.259, -3.634, -2.313], [-3.777, -0.727, -1.799], [-2.518, -7.268, -1.799], [1.259, -5.088, -1.799], [-1.259, -0.727, -1.799], [0.0, -7.268, -1.799], [-1.259, -5.088, -1.799], [-2.518, -2.907, -1.799], [0.0, -2.907, -1.799], [-3.777, -0.727, -0.257], [-2.518, -7.268, -0.257], [1.259, -5.088, -0.257], [-1.259, -0.727, -0.257], [0.0, -7.268, -0.257], [-1.259, -5.088, -0.257], [-2.518, -2.907, -0.257], [0.0, -2.907, -0.257], [-2.518, 0.0, 0.257], [-1.259, -6.541, 0.257], [-2.518, -4.361, 0.257], [0.0, 0.0, 0.257], [1.259, -6.541, 0.257], [0.0, -4.361, 0.257], [-1.259, -2.18, 0.257], [-3.777, -2.18, 0.257], [-2.518, 0.0, 1.799], [-1.259, -6.541, 1.799], [-2.518, -4.361, 1.799], [0.0, 0.0, 1.799], [1.259, -6.541, 1.799], [0.0, -4.361, 1.799], [-1.259, -2.18, 1.799], [-3.777, -2.18, 1.799], [1.259, -7.995, 2.313], [0.0, -5.814, 2.313], [-1.259, -3.634, 2.313], [-1.259, -7.995, 2.313], [-2.518, -5.814, 2.313], [-3.777, -3.634, 2.313], [0.0, -1.454, 2.313], [-2.518, -1.454, 2.313], [1.257, -7.999, 3.844], [-0.001, -5.812, 3.846], [-1.257, -3.63, 3.855], [-1.259, -8.006, 3.847], [-2.517, -5.814, 3.846], [-3.777, -3.632, 3.848], [0.001, -1.452, 3.854], [-2.518, -1.453, 3.854], [-1.259, -5.086, 4.36], [1.259, -5.086, 4.356], [-2.518, -7.272, 4.356], [-0.001, -7.271, 4.356], [-1.258, -0.726, 4.366], [0.004, -2.904, 4.366], [-2.521, -2.907, 4.367], [-3.777, -0.732, 4.378], [-0.003, -7.274, 5.891], [-2.517, -7.28, 5.892], [-1.26, -5.081, 5.9], [1.257, -5.095, 5.894], [-1.262, -0.724, 5.911], [-2.518, -2.906, 5.913], [0.001, -2.907, 5.914], [-3.775, -0.734, 5.926], [-1.26, -6.549, 6.399], [1.259, -6.554, 6.405], [-2.526, -4.359, 6.412], [0.006, -4.359, 6.414], [-2.52, -0.001, 6.435], [-1.259, -2.173, 6.427], [2.519, -8.727, 6.434], [-3.776, -2.185, 6.442], [-1.258, -6.545, 7.918], [1.257, -6.54, 7.926], [-2.523, -4.361, 7.94], [-0.001, -4.358, 7.949], [-1.26, -2.181, 7.974], [2.515, -8.723, 7.981], [-0.001, -8.725, 7.99], [-3.774, -2.188, 8.003], [-2.505, -5.82, 8.416], [-0.012, -5.818, 8.426], [-1.268, -3.639, 8.462], [1.257, -7.974, 8.48], [-3.775, -3.65, 8.493], [-1.262, -7.993, 8.51], [-0.002, -1.456, 8.508], [-2.513, -1.464, 8.506], [-2.434, -5.845, 9.768], [-0.05, -5.84, 9.783], [-1.157, -3.717, 9.824], [1.251, -7.902, 9.878], [-1.251, -8.025, 9.891], [-0.004, -1.434, 9.893], [-2.509, -1.444, 9.923], [-3.768, -3.768, 9.952], [1.282, -5.846, 11.136], [-1.174, -0.594, 11.259], [-2.328, -3.11, 11.248], [-1.251, -7.622, 11.739], [0.229, -3.089, 11.869], [-1.385, -5.053, 12.849], [-3.762, -1.055, 13.478], [0.223, -6.915, 13.677], [-1.435, -2.601, 13.744], [-3.765, -4.219, 13.999], [-2.34, -7.179, 14.049], [-1.437, -0.325, 14.928], [-1.256, -5.086, 15.729], [0.204, -2.136, 15.83], [1.138, -6.816, 16.21], [-1.256, -8.285, 16.331], [-2.308, -2.406, 16.292], [1.105, -4.337, 16.96], [-1.248, -0.374, 18.066], [-2.315, -6.066, 18.163], [-3.879, -2.11, 18.388], [-1.184, -3.524, 18.562], [0.196, -6.269, 18.613], [-1.325, -8.302, 19.19]]}, "structure_relaxed_in_r2scan": {"lattice_angstrom": [[-5.035, 0.0, 0.0], [2.518, -8.722, 0.0], [-1.359, -0.481, 34.12]], "species": ["Zr", "Ir", "Ir", "Zr", "Ir", "Ir", "Ir", "Ir", "Zr", "Zr", "O", "O", "O", "O", "O", "O", "O", "O", "C", "C", "C", "C", "C", "C", "C", "C", "C", "C", "C", "C", "C", "C", "C", "C", "C", "C", "C", "C", "C", "C", "C", "C", "C", "C", "C", "C", "C", "C", "C", "C", "C", "C", "C", "C", "C", "C", "C", "C", "C", "C", "C", "C", "C", "C", "C", "C", "C", "C", "C", "C", "C", "C", "C", "C", "C", "C", "C", "C", "C", "C", "C", "C", "C", "C", "C", "C", "C", "C", "C", "C", "C", "C", "C", "C", "C", "C", "C", "C", "C", "C", "C", "C", "C", "C", "C", "C", "C", "C", "C", "C", "C", "C", "C", "C", "C", "C", "C", "C", "C", "C", "C", "C", "C", "C", "C", "C", "C", "C", "C", "C", "C", "C", "C", "C", "C", "C", "C", "C", "C", "C", "C", "C", "C", "C", "C", "C", "C", "C", "C", "C", "C", "C", "C", "C", "C", "C", "C", "C", "C", "C", "C", "C", "O", "O", "O", "O", "O", "O", "O", "O", "Zr", "Zr", "Ir", "Ir", "Ir", "Ir", "Zr", "Ir", "Ir", "Zr", "Ir", "Ir", "Zr", "Ir", "Ir", "Zr", "Ir", "Ir", "Zr", "Ir", "Ir", "Zr", "Ir", "Ir"], "cartesian_positions_angstrom": [[-2.426, -3.555, -13.996], [-1.267, -1.008, -13.539], [-0.193, -5.216, -13.482], [-2.559, -6.619, -13.297], [-3.766, -0.423, -13.453], [0.449, -2.841, -12.664], [1.223, -4.972, -11.332], [-0.054, -0.284, -11.347], [-0.006, -7.474, -11.293], [-2.04, -2.634, -11.063], [-2.494, -5.835, -9.949], [-0.022, -5.875, -9.938], [-3.654, -3.521, -9.892], [-1.284, -8.015, -9.868], [1.28, -8.006, -9.872], [-0.094, -1.584, -9.865], [-1.158, -3.741, -9.811], [-2.578, -1.34, -9.798], [-2.528, -5.8, -8.568], [0.004, -5.822, -8.524], [-3.749, -3.619, -8.499], [-0.027, -1.453, -8.483], [-1.277, -7.998, -8.478], [-1.236, -3.653, -8.453], [1.263, -8.007, -8.474], [-2.536, -1.43, -8.433], [1.261, -5.084, -8.01], [-0.002, -7.269, -7.982], [-1.258, -5.098, -7.977], [-2.527, -7.259, -7.982], [0.009, -2.909, -7.961], [-2.508, -2.906, -7.946], [-3.797, -0.723, -7.945], [-1.267, -0.724, -7.934], [1.259, -5.086, -6.449], [-1.259, -5.094, -6.433], [-2.521, -7.258, -6.432], [-0.003, -7.265, -6.429], [0.007, -2.909, -6.424], [-2.517, -2.906, -6.415], [-3.791, -0.726, -6.412], [-1.261, -0.727, -6.404], [-2.519, -4.363, -5.916], [1.257, -6.535, -5.921], [0.004, -4.364, -5.916], [-1.262, -6.538, -5.914], [-1.255, -2.185, -5.901], [-0.007, -8.72, -5.908], [-2.524, -8.714, -5.904], [-3.78, -2.181, -5.898], [-2.519, -4.362, -4.37], [-0.001, -4.365, -4.371], [-1.26, -6.541, -4.371], [1.257, -6.541, -4.374], [-1.258, -2.178, -4.364], [-0.001, -8.717, -4.368], [2.517, -8.716, -4.368], [-3.777, -2.179, -4.362], [-0.001, -1.449, -3.851], [1.259, -7.993, -3.853], [-0.0, -5.817, -3.856], [-2.519, -1.451, -3.852], [-1.259, -7.993, -3.852], [-2.52, -5.815, -3.858], [-3.779, -3.634, -3.856], [-1.259, -3.634, -3.857], [0.0, -1.454, -2.313], [1.259, -7.995, -2.313], [0.0, -5.814, -2.313], [-2.518, -1.454, -2.313], [-1.259, -7.995, -2.313], [-2.518, -5.814, -2.313], [-3.777, -3.634, -2.313], [-1.259, -3.634, -2.313], [-3.777, -0.727, -1.799], [-2.518, -7.268, -1.799], [1.259, -5.088, -1.799], [-1.259, -0.727, -1.799], [0.0, -7.268, -1.799], [-1.259, -5.088, -1.799], [-2.518, -2.907, -1.799], [0.0, -2.907, -1.799], [-3.777, -0.727, -0.257], [-2.518, -7.268, -0.257], [1.259, -5.088, -0.257], [-1.259, -0.727, -0.257], [0.0, -7.268, -0.257], [-1.259, -5.088, -0.257], [-2.518, -2.907, -0.257], [0.0, -2.907, -0.257], [-2.518, 0.0, 0.257], [-1.259, -6.541, 0.257], [-2.518, -4.361, 0.257], [0.0, 0.0, 0.257], [1.259, -6.541, 0.257], [0.0, -4.361, 0.257], [-1.259, -2.18, 0.257], [-3.777, -2.18, 0.257], [-2.518, 0.0, 1.799], [-1.259, -6.541, 1.799], [-2.518, -4.361, 1.799], [0.0, 0.0, 1.799], [1.259, -6.541, 1.799], [0.0, -4.361, 1.799], [-1.259, -2.18, 1.799], [-3.777, -2.18, 1.799], [1.259, -7.995, 2.313], [0.0, -5.814, 2.313], [-1.259, -3.634, 2.313], [-1.259, -7.995, 2.313], [-2.518, -5.814, 2.313], [-3.777, -3.634, 2.313], [0.0, -1.454, 2.313], [-2.518, -1.454, 2.313], [1.261, -7.999, 3.853], [0.001, -5.812, 3.854], [-1.258, -3.631, 3.858], [-1.257, -7.995, 3.854], [-2.518, -5.812, 3.854], [-3.775, -3.633, 3.857], [0.001, -1.458, 3.856], [-2.514, -1.455, 3.857], [-1.258, -5.085, 4.369], [1.26, -5.084, 4.37], [-2.517, -7.27, 4.363], [0.003, -7.27, 4.363], [-1.256, -0.73, 4.374], [0.002, -2.908, 4.378], [-2.518, -2.907, 4.377], [-3.775, -0.731, 4.366], [0.003, -7.272, 5.9], [-2.516, -7.273, 5.898], [-1.256, -5.089, 5.911], [1.261, -5.085, 5.907], [-1.258, -0.73, 5.918], [-2.519, -2.906, 5.925], [0.002, -2.903, 5.926], [-3.776, -0.729, 5.912], [-1.257, -6.551, 6.409], [1.263, -6.54, 6.404], [-2.516, -4.361, 6.427], [0.003, -4.357, 6.427], [-2.52, -0.004, 6.424], [-1.259, -2.179, 6.441], [2.521, -8.726, 6.427], [-3.776, -2.178, 6.448], [-1.256, -6.551, 7.942], [1.261, -6.539, 7.928], [-2.517, -4.369, 7.97], [0.0, -4.362, 7.97], [-1.257, -2.179, 7.991], [2.518, -8.722, 7.97], [-0.0, -8.722, 7.966], [-3.777, -2.184, 8.019], [-2.502, -5.835, 8.453], [-0.008, -5.823, 8.445], [-1.265, -3.635, 8.498], [1.257, -7.976, 8.445], [-3.77, -3.65, 8.513], [-1.259, -7.994, 8.505], [-0.002, -1.449, 8.533], [-2.512, -1.456, 8.51], [-2.472, -5.864, 9.847], [-0.036, -5.861, 9.817], [-1.185, -3.719, 9.862], [1.258, -7.894, 9.813], [-1.218, -8.123, 9.876], [-0.023, -1.412, 9.934], [-2.514, -1.42, 9.919], [-3.778, -3.732, 9.934], [1.218, -5.463, 11.225], [-1.249, -0.44, 11.222], [-2.328, -3.012, 11.302], [-1.46, -6.959, 11.423], [0.216, -2.693, 11.926], [-1.183, -4.769, 12.895], [-3.809, -0.847, 13.574], [0.089, -7.09, 13.462], [-1.553, -2.298, 13.805], [-3.783, -3.954, 14.093], [-2.452, -6.745, 13.907], [-1.201, -0.013, 15.038], [-1.313, -4.836, 15.782], [0.153, -2.15, 15.821], [0.939, -6.324, 15.973], [-1.296, -7.984, 16.362], [-2.364, -1.916, 16.323], [1.373, -4.02, 17.168], [-1.296, -0.061, 18.124], [-2.603, -6.248, 18.156], [-4.022, -1.69, 18.34], [-1.28, -3.158, 18.64], [-0.104, -5.743, 18.416], [-1.062, -8.008, 19.406]]}}], "notes_on_the_results": {"notes": ["the relaxation of cell 4 stopped before it had settled, so those values aren't a fully relaxed interface's", "the search could add or remove atoms at the chemical potentials given, as if from a reservoir, and the interface energy includes what that gained; had the two crystals been their only source, with pure elements left over, the same cells would give −2.51 J/m², or less if those elements reacted in turn"]}, "run_times": ["structure search with the learned potential PET-MAD, 4 runs (109 to 209 atoms): 546 to 1,552 s each on 16 vCPUs (AMD EPYC, Intel Xeon).", "r²SCAN relaxation in our DFT code, 4 runs (109 to 209 atoms): 393 to 1,026 s each on 16 vCPUs (Intel Xeon).", "r²SCAN single point in our DFT code, 4 runs (109 to 209 atoms): 189 to 1,021 s each on 16 vCPUs (AMD EPYC, Intel Xeon)."]}